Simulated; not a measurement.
{"formula": "TiV4Mn5", "space_group": "P4/mmm", "property": "magnetic ordering temperature, exchange couplings and magnons", "method": {"name": "r²SCAN linear response, with a classical Monte Carlo", "program": "The DFT code and UppASD 6.0.2"}, "notes": ["The spins are turned slightly, with all the electrons free to relax, and the energy is mapped on E = −Σ J e·e over pairs of unit vectors, so a positive J favours parallel spins.", "The Curie–Weiss temperature is much rougher than an ordering temperature, and can have the wrong sign where couplings compete.", "A coupling's neighbours are the number of such pairs that an atom of its first site has, on average.", "An element's sites are numbered as they come in the structure.", "The remaining notes are on the crystal's structure and ground state.", "r²SCAN can give a metal moments that are too large, or that the real one lacks, and can choose the wrong order.", "r²SCAN's large moments on V made several metals' volumes over 5% too large in our tests."], "caution": "Some of these results are doubtful; see the notes after them.", "values": {"curie_temperature_K": 2470, "mean_field_temperature_K": 3630, "curie_weiss_temperature_K": -6840, "model_keeps_the_order": true, "magnon_bandwidth_meV": 1030, "spin_wave_stiffness_meV_Å2": 9870, "exchange_stiffness_pJ_per_m": 46, "mean_spins_with_what_they_induce_μB": {"V1": 1.93, "V2": 2.28, "Mn1": 2.49, "Mn2": 1.3, "Mn3": 2.44}, "chief_couplings": [{"pair": "V1–Mn2", "distance_Å": 2.53, "neighbours": 4, "spins": "opposed", "J_meV": -151.3}, {"pair": "V2–Mn3", "distance_Å": 2.56, "neighbours": 4, "spins": "opposed", "J_meV": -162.8}, {"pair": "V2–Mn1", "distance_Å": 2.57, "neighbours": 4, "spins": "opposed", "J_meV": -156.8}, {"pair": "V1–Mn3", "distance_Å": 2.59, "neighbours": 4, "spins": "opposed", "J_meV": -146.7}, {"pair": "Mn2–Mn3", "distance_Å": 2.92, "neighbours": 1, "spins": "parallel", "J_meV": -26.1}, {"pair": "Mn1–Mn3", "distance_Å": 2.96, "neighbours": 2, "spins": "parallel", "J_meV": -27.7}, {"pair": "V1–V1", "distance_Å": 2.97, "neighbours": 4, "spins": "parallel", "J_meV": -46.8}, {"pair": "V2–V2", "distance_Å": 2.97, "neighbours": 5, "spins": "parallel", "J_meV": -59.9}, {"pair": "Mn2–Mn2", "distance_Å": 4.35, "neighbours": 4, "spins": "parallel", "J_meV": 5.5}, {"pair": "V1–V2", "distance_Å": 2.99, "neighbours": 1, "spins": "parallel", "J_meV": -49.8}]}, "structure": {"cell": {"a": 2.968, "c": 14.949}, "sites": [["Ti", "1a", 0, 0, 0], ["V", "2g", 0, 0, 0.2005], ["V", "2g", 0, 0, 0.4003], ["Mn", "1d", 0.5, 0.5, 0.5], ["Mn", "2h", 0.5, 0.5, 0.1066], ["Mn", "2h", 0.5, 0.5, 0.3021]], "relaxed_in": "r²SCAN", "starting_structure": "a calculated one from the Open Quantum Materials Database"}, "ground_state": {"method": "r²SCAN", "program": "dft", "energy_above_hull_meV_per_atom": 0, "magnetic_order": "ferrimagnetic"}, "notes_on_the_results": {"notes": ["Its ordering temperature is far above any that has been measured, so it is probably much too high.", "In this calculation it is a metal. The moment on Ti (1.04 μB) counts as induced, and not as a spin. Induced moments are by Hirshfeld's partitioning.", "All of one atom's couplings add up to: V1 +1020, V2 +1040, Mn1 +952, Mn2 +571, Mn3 +908 meV. In such a sum each counts as positive where it favours this order. The model fades them out between 12 and 24 Å, and each sum is of the faded ones, though the chief couplings are given whole. Couplings that aren't listed change these sums markedly. In the model, parallel spins lie 1270 meV per spin above this order, with the structure held.", "In the model this order is stable against every small turn, so no spiral, canting or other order lies lower.", "Couplings that oppose this order cancel 35% of those that favour it. The Monte Carlo's figure is sensitive to errors in that share. In a ferrimagnet the Curie–Weiss temperature describes only the susceptibility far above the transition, and says little about the transition itself.", "The magnons are from linear spin-wave theory without anisotropy. Their stiffness is the geometric mean of three principal values that run from 7400 to 11000 meV Å². The higher magnons would be broadened by the electrons' spin flips.", "The response is on a k-mesh of 648 points, with a smearing of 0.1 eV.", "A metal's distant couplings converge slowly. In our test on 142 metals of up to 16 atoms, by the force theorem, a k-mesh 1.5 times as fine, with the couplings faded out by 36 Å, changed the mean-field temperature by a median 1%. It changed those stiffnesses and magnon speeds that we would give as values by a median 3%, and one in ten by over 14%, and it reversed the order's stability against small turns in 9 of the metals."]}, "run_times": {"this_property": ["r²SCAN single point (10 atoms, 128 k-points, spin-polarised, light settings): 12 s on 4 vCPUs (AMD EPYC).", "r²SCAN single point with exchange couplings (10 atoms, 648 k-points, spin-polarised): 22 min on 8 vCPUs (Intel Xeon).", "UppASD, classical Heisenberg Monte Carlo temperature scan with the model's ground state and spin waves (9 spins and 17,985 couplings per cell, supercells of some thousands of spins): 41 min on 4 vCPUs (Intel Xeon).", "Together these used 5.6 vCPU-hours."]}}